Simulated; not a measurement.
{"formula": "Tl4Ce3InS8", "space_group": "R-3m", "property": "relaxed structure and formation energy", "method": {"name": "r²SCAN+rVV10", "program": "our DFT code", "known_error": "On compounds with a large volume per atom in our tests, it missed measured formation enthalpies by 0.06 eV per atom and volumes by 1.7% on average. Its competing phases and elements may have used any of our builds. Put on one zero, their energies agreed within 0.13 meV per atom in nine of ten, but about one magnetic run in fifty ended in another state."}, "notes": ["A learned potential took the relaxation's first steps, and DFT finished it. No distortion of lower symmetry was looked for, except any that an order of spins or orbitals brings, so the crystal may be unstable against one.", "The values with spin–orbit coupling rest on a further run, with no atom moved and the spins started along c. All the others leave it out. In our tests on six compounds, our DFT code and VASP differed by 0.01 eV per atom on average in the coupling's effect on the formation energy.", "The hull is built from a list of measured and predicted phases of these elements, in the same method. Most of those were relaxed by a learned potential and then loosely by DFT, which in a few left the potential's cell as it was.", "Without spin–orbit coupling, which lowers free atoms of Tl, Pb, Bi and Po, the cohesive energy is too high.", "The states at the Fermi level are averaged over about 0.1 eV.", "A label such as Tl1 counts that element's sites, in the structure's order.", "The formation energy is relative to hcp Tl, fcc Ce, fcc In and orthorhombic S₈.", "Our list of phases has no other structure of this formula, so none was compared.", "r²SCAN leaves the 4f electron of trivalent Ce at the Fermi level, which can make an insulator a metal. A partly filled 4f shell has several states in r²SCAN, and a calculation can end in one that is up to 0.1 eV per atom above the lowest.", "r²SCAN+rVV10 can give a metal moments that are too large, or that the real one lacks, and can choose the wrong order.", "The moment on Ce is the spin alone, without the orbital moment, which opposes the spin and is usually larger."], "caution": "Some of these results are doubtful; see the notes after them.", "structure": {"cell": {"a": 8.216, "c": 22.241}, "sites": [["Tl", "3a", 0, 0, 0], ["Tl", "9e", 0.5, 0, 0], ["Ce", "9d", 0.5, 0, 0.5], ["In", "3b", 0, 0, 0.5], ["S", "6c", 0, 0, 0.2359], ["S", "18h", 0.1736, 0.8264, 0.0992]], "relaxed_in": "r²SCAN+rVV10", "before_relaxation": {"source": "a calculated one from the Alexandria database", "space_group": "R-3m", "cell": {"a": 8.328, "c": 22.259}, "sites": [["Tl", "3a", 0, 0, 0], ["Tl", "9e", 0.5, 0, 0], ["Ce", "9d", 0.5, 0, 0.5], ["In", "3b", 0, 0, 0.5], ["S", "6c", 0, 0, 0.2341], ["S", "18h", 0.1663, 0.8337, 0.1005]]}}, "values": {"formation_energy_eV_per_atom": -1.399, "energy_above_hull_meV_per_atom": 37, "cohesive_energy_eV_per_atom": 4.51, "band_gap_eV": 0.0, "states_at_fermi_level_per_eV_per_atom": 0.32, "unenhanced_sommerfeld_coefficient_mJ_per_K2_per_mol_of_atoms": 0.76, "density_g_per_cm3": 6.17, "volume_Å3_per_atom": 27.08, "magnetic_order": "ferrimagnetic", "kind_of_order_is_decided_in_this_method": false, "net_moment_μB_per_formula_unit": 0.96, "formation_energy_with_spin_orbit_eV_per_atom": -1.359, "band_gap_with_spin_orbit_eV": 0.0, "states_at_fermi_level_with_spin_orbit_per_eV_per_atom": 0.33, "dimensions_of_bonding": 3, "is_polar": false, "nearest_neighbours_Å": {"In–S": 2.72, "Ce–S": 2.83, "Tl–S": 3.2}, "neighbours": {"Tl1": "6 S at 3.31 Å [TlS₆ octahedron, angles 80 to 100°]", "Tl2": "6 S (4 at 3.20 and 2 at 3.21 Å) [TlS₆ octahedron, angles 76 to 104°]", "Ce": "6 S (2 at 2.83 and 4 at 2.85 Å) [CeS₆ octahedron, angles 83 to 97°]", "In": "6 S at 2.72 Å [InS₆ octahedron]", "S1": "3 Ce at 2.83 Å and 3 Tl at 3.21 Å", "S2": "1 In at 2.72 Å, 2 Ce at 2.85 Å and 3 Tl (2 at 3.20 and 1 at 3.31 Å)"}, "lowest_mixture_of_other_formulas": [{"formula": "TlCeS2", "space_group": "R-3m", "share_of_atoms": 0.75, "formation_energy_eV_per_atom": -1.677, "structure_is_by_analogy": true}, {"formula": "TlInS2", "space_group": "P6_3/mmc", "share_of_atoms": 0.25, "formation_energy_eV_per_atom": -0.714, "structure_is_from": "the Materials Project"}], "energy_above_that_mixture_meV_per_atom": 37}, "notes_on_the_results": {"notes": ["Through its 6 S, Tl1 shares edges with 6 Tl and 6 Ce, and corners with 6 In. Through its 6 S, Tl2 shares edges with 6 Tl, 4 Ce and 2 In, and corners with 6 Ce. Through its 6 S, Ce shares edges with 6 Tl, 4 Ce and 2 In, and corners with 6 Tl. Through its 6 S, In shares edges with 6 Tl and 6 Ce, and corners with 6 Tl.", "The magnetic order is undecided, since the states that were compared may fill their orbitals differently.", "Any gap is under 0.05 eV, as the valence and conduction bands touch or nearly do."]}, "run_times": {"relaxation_and_ground_state": ["The learned potential PET-MAD, first guess at the structure, which DFT may not use (16 atoms): 10 s on 4 vCPUs (Intel Xeon).", "Our DFT code, r²SCAN+rVV10 single point (16 atoms, 3×3×3 k-mesh, spin-polarised): 92 s on 4 vCPUs (Intel Xeon).", "Our DFT code, r²SCAN+rVV10 single point (16 atoms, 5×5×5 k-mesh, light settings): 8 s on 16 vCPUs (Intel Xeon).", "Our DFT code, r²SCAN+rVV10 relaxation (16 atoms, 108 k-points, spin-polarised, 7 steps): 41 s on 16 vCPUs (Intel Xeon).", "Our DFT code, r²SCAN+rVV10 single point, 5 runs (spin-polarised, light settings): from 56 s (16 atoms, 5×5×5 k-mesh) to 3.7 min (32 atoms, 64 k-points) on 16 vCPUs, summing to 9.6 min.", "Our DFT code, r²SCAN+rVV10 single point (16 atoms, 8×8×8 k-mesh, spin-polarised): 16 min on 32 vCPUs (Intel Xeon).", "Our DFT code, r²SCAN+rVV10 relaxation, 3 runs (16 atoms, spin-polarised): from 5.2 min (8×8×8 k-mesh, 4 steps) to 10 min (8×8×8 k-mesh, 2 steps) on 16 vCPUs (Intel Xeon), summing to 22 min.", "Our DFT code, r²SCAN+rVV10 relaxation, 2 runs (16 atoms, spin-polarised): 13 min (108 k-points, 4 steps) and 19 min (8×8×8 k-mesh, 2 steps) on 32 vCPUs (Intel Xeon).", "Our DFT code, r²SCAN+rVV10 single point with band energies (16 atoms, 8×8×8 k-mesh, bands at 150 k-points, spin-polarised): 13 min on 16 vCPUs (Intel Xeon).", "Our DFT code, r²SCAN+rVV10 single point with density of states (16 atoms, 48 k-points, 384-point k-mesh for the density of states, spin-polarised): 93 s on 16 vCPUs (Intel Xeon).", "Our DFT code, r²SCAN+rVV10+SOC single point with density of states (16 atoms, 48 k-points, 384-point k-mesh for the density of states): 1.9 min on 16 vCPUs (Intel Xeon).", "Together these used 39 vCPU-hours."]}}